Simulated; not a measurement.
{"formula": "Mg15In4Ga", "space_group": "P4/mmm", "property": "plasma frequency and Fermi velocity", "method": {"name": "r²SCAN", "program": "The DFT code and BoltzTraP2 26.3.1", "known_error": "In our tests on 28 metals, its plasma frequencies missed the measured ones by 13% in the median and were mostly too high, most of all in the magnets Fe and FeSn, at 1.7 and 2.6 times the measured."}, "notes": ["BoltzTraP2 interpolated the bands from 5865 irreducible k-points. The sums over the Fermi surface are at 300 K, without spin–orbit coupling. The plasma frequency is Drude's, unscreened. All electrons are taken to have one mean free path λ, which isn't calculated. Correlations that make electrons heavier are left out."], "values": {"plasma_frequency_eV": 7.14, "rms_fermi_velocity_1e5_m_per_s": 10.7, "resistivity_times_mean_free_path_1e-16_ohm_m2": 10.7, "lowest_plasma_frequency_eV": 6.78, "highest_plasma_frequency_eV": 7.32, "resistivity_times_mean_free_path_along_best_axis_1e-16_ohm_m2": 10.2, "resistivity_times_mean_free_path_along_worst_axis_1e-16_ohm_m2": 11.8}, "structure": {"cell": {"a": 4.439, "c": 22.141}, "sites": [["Mg", "1a", 0, 0, 0], ["Mg", "2e", 0, 0.5, 0.5], ["Mg", "2g", 0, 0, 0.1957], ["Mg", "2g", 0, 0, 0.3986], ["Mg", "4i", 0, 0.5, 0.0941], ["Mg", "4i", 0, 0.5, 0.2972], ["In", "2h", 0.5, 0.5, 0.1961], ["In", "2h", 0.5, 0.5, 0.3985], ["Ga", "1c", 0.5, 0.5, 0]], "relaxed_in": "r²SCAN", "starting_structure": "a calculated one from the Alexandria database"}, "ground_state": {"method": "r²SCAN", "program": "dft", "energy_above_hull_meV_per_atom": 12, "magnetic_order": "none"}, "notes_on_the_results": {"notes": ["The plasma frequency is 7.32 eV in the ab plane and 6.78 along c, with a root mean square of 7.14. On their own k-mesh, these sums have 0.38 states per eV and atom at the Fermi level.", "The resistivity times λ is 10.2 × 10⁻¹⁶ Ω m² in the ab plane and 11.8 along c, with a harmonic mean of 10.7."]}, "run_times": {"this_property": ["r²SCAN single point with band energies, 18 runs (20 atoms, 98 k-points): from 10 s (bands at 40 k-points) to 2.0 min (bands at 1,173 k-points) on 16 vCPUs, summing to 21 min.", "BoltzTraP2, band interpolation and Boltzmann transport, 6 runs (20 atoms): from 8 s (17 bands, 40 irreducible k-points) to 47 s (17 bands, 2,189 irreducible k-points) on 4 vCPUs (AMD EPYC), summing to 1.8 min.", "BoltzTraP2, band interpolation and Boltzmann transport (20 atoms, 17 bands, 5,865 irreducible k-points): 3.0 min on 32 vCPUs (AMD EPYC).", "Together these used 7.3 vCPU-hours."]}}